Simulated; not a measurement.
{"formula": "CsPrTiSe4", "space_group": "P2_1/m", "property": "effective masses", "method": {"name": "r²SCAN+rVV10 without spin–orbit coupling or phonons, as the bare bands' conductivity masses, averaged over each edge's carriers at 300 K", "program": "Our DFT code and BoltzTraP2 26.3.1", "known_error": "We have no test with 4f electrons in the core, and in our tests against HSE06 with spin–orbit coupling, r²SCAN's mean masses were 8% off for the electrons of 12 semiconductors and 13% off for the holes of nine, which were mostly too light."}, "notes": ["A carrier's mass is the harmonic mean over directions.", "The distance to the next band is the least at one k-point, among the states within 0.1 eV of the edge.", "Real 4f levels, which are left out, can lie within the gap, and then take the place of a band edge.", "Coordinates of k are in the reciprocal axes of the conventional cell.", "The remaining notes are on the crystal's structure and ground state.", "Pr is calculated as trivalent, with its 4f electrons held in the core, so their moment and levels are left out. Its PAW file is pslibrary's, regenerated with an added f projector that was set by agreement with VASP.", "The gap in r²SCAN+rVV10 is usually too narrow, but the 4f levels that are left out, above all Pr's and Tb's, can really lie inside a wide gap, and make the real one narrower still."], "caution": "Some of these results are doubtful; see the notes after them.", "structure": {"cell": {"a": 6.917, "b": 7.034, "c": 9.791, "beta": 109.32}, "sites": [["Cs", "2e", 0.2331, 0.25, 0.4384], ["Pr", "2e", 0.2767, 0.25, 0.9547], ["Ti", "2e", 0.7138, 0.25, 0.827], ["Se", "2e", 0.9222, 0.25, 0.0709], ["Se", "2e", 0.9166, 0.25, 0.6752], ["Se", "4f", 0.4789, 0.5088, 0.7898]], "relaxed_in": "r²SCAN+rVV10", "starting_structure": "a calculated one from the Alexandria database"}, "values": {"electron_mass_mₑ": 2.1, "electron_masses_by_direction_mₑ": {"along b": 0.96, "at 21° from a": 4.3, "along [101]": 6.3}, "electron_density_of_states_mass_mₑ": 3.6, "effective_density_of_conduction_states_at_300_K_per_cm3": 1.7e+20, "conduction_bottom_at": "near k = (0.38, 0, −0.09)", "distance_to_the_next_conduction_band_eV": 0.05, "hole_mass_mₑ": 0.98, "hole_masses_by_direction_mₑ": {"along b": 0.42, "at 4° from a": 1.8, "at 4° from the normal to the ab plane": 7.5}, "hole_density_of_states_mass_mₑ": 2.2, "effective_density_of_valence_states_at_300_K_per_cm3": 8.3e+19, "valence_top_at": "near k = (0.33, 0, 0.25)", "distance_to_the_next_valence_band_eV": 0.01}, "ground_state": {"method": "r²SCAN+rVV10", "program": "our DFT code", "energy_above_hull_meV_per_atom": 9, "magnetic_order_without_4f_moments": "none"}, "notes_on_the_results": {"notes": ["HSE06 puts the conduction bottom at zone-boundary point k = (0.5, 0, 0), so the electrons' masses may differ from these."]}, "run_times": {"this_property": ["Our DFT code, r²SCAN+rVV10 single point with band energies, 5 runs (14 atoms, 24 k-points): from 13 s (bands at 42 k-points) to 63 s (bands at 320 k-points) on 16 vCPUs (Intel Xeon), summing to 3.0 min.", "Our DFT code, r²SCAN+rVV10 single point with band energies (14 atoms, 24 k-points, bands at 2 k-points): 20 s on 4 vCPUs (Intel Xeon).", "BoltzTraP2, band interpolation and Boltzmann transport (14 atoms, 9 bands, 474 irreducible k-points): 6 s on 4 vCPUs (AMD EPYC).", "Together these used 49 vCPU-minutes."]}}